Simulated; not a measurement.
{"formula": "Na3Ho3HfS8", "space_group": "R-3m", "property": "effective masses", "method": {"name": "r²SCAN without spin–orbit coupling or phonons, as the bare bands' conductivity masses, averaged over each edge's carriers at 300 K", "program": "Our DFT code and BoltzTraP2 26.3.1", "known_error": "We have no test with 4f electrons in the core, and in our tests against HSE06 with spin–orbit coupling, r²SCAN's mean masses were 8% off for the electrons of 12 semiconductors and 13% off for the holes of nine, which were mostly too light."}, "notes": ["A carrier's mass is the harmonic mean over directions.", "The distance to the next band is the least at one k-point, among the states within 0.1 eV of the edge.", "Real 4f levels, which are left out, can lie within the gap, and then take the place of a band edge.", "Spin–orbit coupling splits a degenerate valence top, and can make the holes' density-of-states mass lighter.", "The remaining notes are on the crystal's structure and ground state.", "Ho is calculated as trivalent, with its 4f electrons held in the core, so their moment and levels are left out. Its PAW file is pslibrary's, regenerated with an added f projector that was set by agreement with VASP.", "The gap in r²SCAN is usually too narrow, but the 4f levels that are left out, above all Pr's and Tb's, can really lie inside a wide gap, and make the real one narrower still.", "The ground state's values with spin–orbit coupling are our DFT code's without it, plus the changes that VASP finds in r²SCAN, since our DFT code can't add it with our PAW files that hold 4f electrons in the core."], "structure": {"cell": {"a": 7.787, "c": 19.986}, "sites": [["Na", "9d", 0.5, 0, 0.5], ["Ho", "9e", 0.5, 0, 0], ["Hf", "3a", 0, 0, 0], ["S", "6c", 0, 0, 0.2576], ["S", "18h", 0.1579, 0.8421, 0.0724]], "relaxed_in": "r²SCAN", "starting_structure": "a calculated one from the Alexandria database"}, "values": {"electron_mass_mₑ": 0.67, "electron_masses_by_direction_mₑ": {"in the ab plane": 0.51, "along c": 1.8}, "electron_density_of_states_mass_mₑ": 0.72, "effective_density_of_conduction_states_at_300_K_per_cm3": 1.5e+19, "conduction_bottom_at": "Γ", "distance_to_the_next_conduction_band_eV": 0.15, "hole_mass_mₑ": 0.89, "hole_masses_by_direction_mₑ": {"in the ab plane": 0.62, "along c": 5.7}, "hole_density_of_states_mass_mₑ": 2.1, "effective_density_of_valence_states_at_300_K_per_cm3": 7.7e+19, "valence_top_at": "Γ", "distance_to_the_next_valence_band_eV": 0.0}, "ground_state": {"method": "r²SCAN", "program": "our DFT code", "energy_above_hull_meV_per_atom": 0, "magnetic_order_without_4f_moments": "none"}, "notes_on_the_results": {"notes": ["Two bands meet at the valence top, to within 5 meV."]}, "run_times": {"this_property": ["Our DFT code, r²SCAN single point with band energies, 2 runs (15 atoms, 3×3×3 k-mesh): 14 s (bands at 1 k-point) and 29 s (bands at 28 k-points) on 4 vCPUs (Intel Xeon).", "Our DFT code, r²SCAN single point with band energies, 5 runs (15 atoms, 3×3×3 k-mesh): from 9 s (bands at 159 k-points) to 27 s (bands at 320 k-points) on 16 vCPUs, summing to 92 s.", "BoltzTraP2, band interpolation and Boltzmann transport (15 atoms, 6 bands, 495 irreducible k-points): 14 s on 4 vCPUs (Intel Xeon).", "Together these used 28 vCPU-minutes."]}}